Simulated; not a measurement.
{"step": "Ge• + H₂O → Ge–OH + H", "site": "a dangling bond on Ge, backed by three Ge", "place": "1.1 Å into the Ge from interface 2, Ge(001) under SiO₂", "stack": "SiO₂ on Ge(001)", "series": ["a molecule that passivates one dangling bond and frees an H atom (at H99, a dangling bond on Ge, backed by three Ge) in a stack of SiO₂ on Ge(001), by the molecule", "the step X• + H₂O → X–OH + H (X is the site's own atom), at the dangling bonds in a stack of SiO₂ on Ge(001)"], "model": "The clean cell has 201 atoms and is 11.4 × 11.4 Å in the plane. It repeats 17 Å of Ge and 12 Å of amorphous SiO₂, with no vacuum. In the plane the Ge has r²SCAN's lattice constant (a = 5.677 Å). The film is one small, fully bonded network of about 2.2 g/cm³, which stands in for the glass. The channel's atoms with one, two and three bonds to O number 2, 5 and 0 at interface 1, and 2, 6 and 0 at interface 2. The cell is one of 48 networks that were annealed by switching bonds under a model of springs, with four H atoms on chosen sorts of site. The learned potential PET-MAD relaxed the lowest, and r²SCAN chose among eight for a low energy, a clean gap, a small field in the channel and a usual density. The cell was aged until 47 anneals and pushes with PET-MAD proposed nothing that r²SCAN put 0.01 eV lower. r²SCAN then relaxed its atoms and its period. A real interface has many local structures, and this is only one.", "method": "Plane-wave PAW DFT in our DFT code, with waves that fade out about a cutoff of 510 eV and end at 561, the one k-point (¼, ¼, ¼) and 0.01 eV of Gaussian smearing. A model of springs sketched routes for this step, with its possible partners and the sides from which they meet. A learned potential followed those, and proposed 4 routes. The meta-GGA r²SCAN took a single point at each one's top, and relaxed the ends of each, with all atoms free in a fixed lattice. It ran a climbing-image nudged elastic band of five inner images on 3 of them, and the one with about the lowest top is given, with a preference for the named bonds and for low ends. The screened hybrid HSE06 then relaxed that route's ends and band again. The values in the double range-separated hybrid HISS and the long-range corrected hybrid LC-ωPBE are single points on HSE06's structures. The values in r²SCAN+rVV10 and the GGA RPBE are single points on r²SCAN's structures. The periodic images of each stage's fitted dipole are removed by this study's own model of layered dielectrics. Every functional's start, top and end were solved with a search for lower electronic states. This is one step at one site of one model, and another mechanism can be lower. The energies have no vibrations, tunnelling or temperature.", "known_errors": "Against 10 measured activation energies of H₂'s reaction with dangling bonds and of the H's loss, with zero-point terms, HSE06 was 0.35 eV off on average (16% of their size). That missed our marks, but beat predicting no change between like cases. The others' mean misses were: HISS 0.36 eV (17%), r²SCAN 0.39 eV (18%). At the Si and Ge of a channel, its barriers counted from H₂ in the gas were on average 0.33 eV too low (21%), and its energies to free an H atom 0.48 eV too high (18%). Some of the measured barriers count from H₂ dissolved in the oxide, which could move that first error by 0.1 eV (6%) either way. Those are all in Si, SiGe, SiC or SiO₂, and no other material's, passivant's or step's energy was checked. In 162 cases drawn at random, a wider search from another seed found a top over 0.1 eV lower in r²SCAN for 11, by up to 1.05 eV (65% of its barrier). In 124 cases, VASP's r²SCAN barrier on the same structures differed by 0.01 eV on average (0.9%). A site alone was relaxed once from the clean stack's structure, with no search for lower forms. ", "notes": ["In HSE06 and r²SCAN the H that is given off ends bonded to Ge1, and not as a free atom.", "In HSE06 and r²SCAN the top still has the end's bonds unstretched. They change between other images, where a top of their own wasn't climbed, and could be higher."], "conventions": "The reaction energy is the end's less the start's. Each is this route's own local minimum, with the reactants or the products side by side, and their lowest form can lie well under it. Atoms keep their numbers in the clean stack, but for added ones and the site's own H, which follow those, and z runs across the layers. Each near atom is given in one periodic image, so a bond may cross the cell's edge. An IAO charge is an atom's charge in our DFT code's intrinsic atomic orbitals.", "bonds_in_HSE06": {"broken": ["Ge1–Ge10", "O202–H204"], "formed": ["Ge1–H204", "Ge2–O202"]}, "barrier_eV": {"HSE06": 1.86, "HISS": 1.84, "LC-ωPBE": 1.74, "r²SCAN": 1.72, "r²SCAN+rVV10": 1.71, "RPBE": 2.04}, "reverse_barrier_eV": {"HSE06": 0.66, "HISS": 0.7, "LC-ωPBE": 0.76, "r²SCAN": 0.67, "r²SCAN+rVV10": 0.67, "RPBE": 0.64}, "reaction_energy_eV": {"HSE06": 1.2, "HISS": 1.13, "LC-ωPBE": 0.98, "r²SCAN": 1.06, "r²SCAN+rVV10": 1.04, "RPBE": 1.41}, "eV over the neutral dangling bond alone and H₂O in the gas": {"start": {"HSE06": -0.33, "HISS": -0.31, "LC-ωPBE": -0.22, "r²SCAN": -0.46, "r²SCAN+rVV10": -0.62, "RPBE": -0.18}, "top": {"HSE06": 1.53, "HISS": 1.52, "LC-ωPBE": 1.53, "r²SCAN": 1.26, "r²SCAN+rVV10": 1.09, "RPBE": 1.86}, "end": {"HSE06": 0.87, "HISS": 0.82, "LC-ωPBE": 0.76, "r²SCAN": 0.6, "r²SCAN+rVV10": 0.42, "RPBE": 1.22}}, "agreement_of_the_functionals": {"spread_of_the_barrier": "0.33 eV, or 18% of HSE06's barrier", "all_give_the_reaction_energy_one_sign": true}, "paths": {"HSE06": {"distance_along_it_angstrom": [0.0, 2.05, 3.83, 5.33, 6.82, 8.22, 10.35], "uncorrected_energy_eV": [0.0, 0.99, 1.21, 1.26, 1.44, 1.86, 1.2], "lengths_angstrom": {"Ge1–Ge10": [2.45, 2.48, 2.5, 2.42, 2.41, 2.47, 3.38], "Ge1–H204": [3.02, 2.78, 2.12, 1.52, 1.59, 1.56, 1.53], "Ge2–O202": [2.55, 2.11, 1.97, 1.78, 1.75, 1.75, 1.76], "O202–H204": [0.97, 0.96, 1.01, 2.21, 2.52, 2.3, 3.02]}}, "r²SCAN": {"distance_along_it_angstrom": [0.0, 1.74, 3.46, 5.26, 6.79, 8.4, 10.51], "uncorrected_energy_eV": [0.0, 0.73, 0.98, 0.95, 0.96, 1.72, 1.05], "lengths_angstrom": {"Ge1–Ge10": [2.45, 2.47, 2.51, 2.42, 2.41, 2.47, 3.37], "Ge1–H204": [3.0, 2.66, 2.32, 1.52, 1.52, 1.57, 1.53], "Ge2–O202": [2.55, 2.13, 2.0, 1.78, 1.77, 1.75, 1.77], "O202–H204": [0.97, 0.97, 0.99, 2.2, 2.35, 2.34, 3.01]}}}, "hydrogen's_vibrations_in_r²SCAN": {"moving_atoms_with_all_others_held": ["H204"], "harmonic_modes_per_cm": {"start": [559, 1129, 3575], "top": [401, 677, 1815], "end": [602, 729, 2108]}, "note": "The top's unstable mode needs atoms that are held here, so it isn't among these, and the top's zero-point term keeps a mode too many.", "zero_point_energy_to_add_eV": {"barrier": {"H": -0.147, "D": -0.104}, "reverse_barrier": {"H": -0.034, "D": -0.024}, "reaction_energy": {"H": -0.113, "D": -0.08}}}, "rates": {"about": "Estimates as (kT/h) exp(−barrier/kT), with any zero-point term above, and with no entropy or tunnelling. They are for atoms that already lie as at that end, so the supply of a reactant isn't in them. A barrier under 0.15 eV has none, nor has a path with no top between its ends, or an end that is held or that lies over a dip. The isotope ratio is from the harmonic partition functions of the modes above. An error of 0.1 eV is a factor of 18 at 125 °C, and of 6 at 400 °C.", "forward at 125 °C": {"log10_per_second": {"HSE06": -8.8, "HISS": -8.5, "LC-ωPBE": -7.2, "r²SCAN": -7.0, "r²SCAN+rVV10": -6.9, "RPBE": -11.0}, "spread_in_decades": 4.1, "rate_over_that_with_D_for_every_moving_H": 3.1}, "forward at 400 °C": {"log10_per_second": {"HSE06": 0.3, "HISS": 0.5, "LC-ωPBE": 1.2, "r²SCAN": 1.4, "r²SCAN+rVV10": 1.4, "RPBE": -1.0}, "spread_in_decades": 2.4, "rate_over_that_with_D_for_every_moving_H": 1.8}, "reverse at 125 °C": {"log10_per_second": {"HSE06": 5.0, "HISS": 4.5, "LC-ωPBE": 3.7, "r²SCAN": 4.9, "r²SCAN+rVV10": 4.9, "RPBE": 5.2}, "spread_in_decades": 1.5, "rate_over_that_with_D_for_every_moving_H": 1.2}, "reverse at 400 °C": {"log10_per_second": {"HSE06": 8.5, "HISS": 8.2, "LC-ωPBE": 7.7, "r²SCAN": 8.4, "r²SCAN+rVV10": 8.4, "RPBE": 8.6}, "spread_in_decades": 0.9, "rate_over_that_with_D_for_every_moving_H": 1.1}}, "electrons_in_HSE06": {"gap of Ge, eV": 0.67, "start": {"iao_charges": {"O202": -0.73, "H203": 0.4, "H204": 0.41, "Ge2": 0.15}, "hirshfeld_spins": {"Ge2": 0.4, "O202": 0.09, "Ge13": 0.08, "Ge12": 0.08}, "localised orbitals over the valence edge of Ge": [{"eV": -0.33, "spin": "up", "filling": 1.0, "largest_shares": {"Ge2": 0.24, "Ge12": 0.07, "Ge13": 0.07, "O202": 0.05}}, {"eV": 0.65, "spin": "down", "filling": 0.0, "largest_shares": {"Ge2": 0.23, "Ge12": 0.06, "Ge13": 0.06, "O202": 0.05}}]}, "top": {"iao_charges": {"O202": -0.76, "H203": 0.39, "H204": -0.04, "Ge2": 0.53}, "hirshfeld_spins": {"Ge2": 0.24, "Ge13": 0.08, "Ge1": 0.06, "H204": 0.05}, "localised orbitals over the valence edge of Ge": [{"eV": 0.5, "spin": "up", "filling": 1.0, "largest_shares": {"Ge2": 0.2, "H204": 0.09, "Ge13": 0.07, "Ge21": 0.04}}]}, "end": {"iao_charges": {"O202": -0.78, "H203": 0.38, "H204": -0.03, "Ge2": 0.49}, "hirshfeld_spins": {"Ge10": 0.43}, "localised orbitals over the valence edge of Ge": [{"eV": 0.71, "spin": "down", "filling": 0.0, "largest_shares": {"Ge10": 0.3, "Ge19": 0.05, "Ge18": 0.05}}]}}, "ends_in_HSE06": {"start": [{"atom": "O202", "bonds_angstrom": {"H203": 0.965, "H204": 0.967}, "bond_angles_degrees": [107.5]}, {"atom": "H203", "bonds_angstrom": {"O202": 0.965}}, {"atom": "H204", "bonds_angstrom": {"O202": 0.967}}, {"atom": "Ge2", "bonds_angstrom": {"Ge12": 2.478, "Ge13": 2.486, "Ge1": 2.498}, "bond_angles_degrees": [97.7, 101.2, 103.0]}], "end": [{"atom": "O202", "bonds_angstrom": {"H203": 0.968, "Ge2": 1.761}, "bond_angles_degrees": [113.7]}, {"atom": "H203", "bonds_angstrom": {"O202": 0.968}}, {"atom": "H204", "bonds_angstrom": {"Ge1": 1.531}}, {"atom": "Ge2", "bonds_angstrom": {"O202": 1.761, "Ge12": 2.429, "Ge1": 2.432, "Ge13": 2.455}, "bond_angles_degrees": [94.8, 102.0, 106.0, 109.6, 118.4, 124.0]}]}, "near_atoms_in_HSE06_angstrom": {"start": {"H204": [0.74, -0.49, -2.23], "Ge1": [0.05, -1.38, 0.57], "Ge2": [1.7, 0.49, 0.37], "O202": [1.17, 0.37, -2.12], "O191": [-0.23, -1.97, -1.12], "Ge9": [-1.92, -0.5, 1.75], "Ge12": [0.76, 2.23, 1.86], "H203": [2.04, 0.31, -2.53], "O155": [-2.01, 2.48, -0.15], "Ge6": [-3.05, 1.15, 0.36], "Ge17": [-0.64, 0.88, 3.32], "O142": [-3.31, 0.41, -1.23], "Ge10": [0.88, -3.3, 1.83], "Si118": [-1.08, -3.32, -1.39], "Ge13": [3.47, -0.48, 1.82], "O187": [0.15, 4.1, -0.75], "Ge18": [2.24, -1.97, 3.33], "O156": [4.09, 0.61, -2.35], "Si127": [-4.05, 0.85, -2.58], "O185": [-1.08, -3.59, -2.99], "O143": [-3.03, 1.3, -3.76], "O165": [4.04, 2.9, -1.08], "O148": [5.29, -1.35, -0.95], "Si122": [4.98, -0.77, -2.41], "Si116": [4.63, 2.15, -2.39], "O178": [4.19, -1.81, -3.37], "O162": [3.19, -0.12, -5.02], "O135": [4.24, 2.9, -3.79], "Si123": [3.91, -1.56, -4.95], "O151": [1.98, 2.0, -6.02], "Si105": [2.35, 0.44, -6.26]}, "top, those over 0.1 Å from the start": {"H204": [0.0, 0.0, 0.0], "Ge1": [-0.32, -1.45, 0.47], "Ge2": [1.8, 0.63, 0.62], "O202": [1.8, 0.93, -1.1], "O191": [-0.31, -2.13, -1.18], "Ge9": [-2.1, -0.51, 1.83], "Ge12": [0.71, 2.32, 1.95], "H203": [2.61, 0.67, -1.56], "Ge10": [0.86, -3.18, 1.78], "Si118": [-1.19, -3.44, -1.47], "Ge13": [3.6, -0.47, 1.82], "O185": [-1.17, -3.71, -3.06]}, "end, those over 0.1 Å from the start": {"H204": [-0.9, 0.07, -1.24], "Ge1": [-0.3, -0.76, -0.1], "Ge2": [1.65, 0.56, 0.5], "O202": [1.88, 1.23, -1.12], "O191": [0.08, -2.31, -0.89], "Ge12": [0.7, 2.25, 1.96], "H203": [2.62, 0.85, -1.6], "Ge6": [-3.13, 1.16, 0.42], "Ge10": [0.75, -3.32, 1.82], "Si118": [-0.98, -3.46, -1.29], "O187": [0.19, 3.94, -0.73], "Ge18": [2.14, -1.96, 3.28], "O156": [4.18, 0.67, -2.33], "O185": [-0.99, -3.67, -2.9], "O165": [4.13, 3.05, -1.16], "Si116": [4.7, 2.23, -2.43]}}, "other_routes_in_r²SCAN": ["Its top lies 0.32 eV over the given one's, and in it Ge2–Ge13 also breaks.", "Its top lies 0.43 eV over the given one's."], "run_times": ["r²SCAN relaxation in our DFT code (201 atoms): 65 s on 16 vCPUs (AMD EPYC).", "r²SCAN single point with a search for lower states in our DFT code, 5 runs (200 to 203 atoms): 143 to 507 s each on 16 vCPUs (AMD EPYC, Intel Xeon 6975P-C).", "sketches of the reaction's routes from a model of springs: 5 s on 2 vCPUs (AMD EPYC).", "searches for saddles and their ends with a learned potential, and not DFT (203 atoms): 118 s on one shared H100.", "r²SCAN single point in our DFT code, 4 runs (203 atoms): 114 to 225 s each on 16 vCPUs (AMD EPYC, Intel Xeon).", "r²SCAN relaxation of a reaction's end in our DFT code, 9 runs (200 to 203 atoms): 199 to 1,378 s each on 16 vCPUs (AMD EPYC, Intel Xeon).", "r²SCAN elastic band in our DFT code, 3 runs (203 atoms): 1,254 to 5,084 s each on 32 vCPUs (AMD EPYC, Intel Xeon).", "HSE06 relaxation in our DFT code (201 atoms): 404 s on 16 vCPUs (AMD EPYC).", "HSE06 single point with a search for lower states in our DFT code (201 atoms): 45 s on one H200.", "HSE06 relaxation of a reaction's end in our DFT code, 3 runs (200 to 203 atoms): 394 to 579 s each on 32 vCPUs (AMD EPYC, Intel Xeon).", "HSE06 elastic band in our DFT code (203 atoms): 445 s on one H100.", "HSE06 single point with a search for lower states in our DFT code, 3 runs (203 atoms): 688 to 2,577 s each on 32 vCPUs (AMD EPYC, Intel Xeon).", "HSE06 single point with a search for lower states in our DFT code (200 atoms): 42 s on one H100.", "HISS single point with a search for lower states in our DFT code, 3 runs (203 atoms): 1,092 to 1,770 s each on 32 vCPUs (AMD EPYC, Intel Xeon).", "HISS single point with a search for lower states in our DFT code (201 atoms): 64 s on one H200.", "HISS single point with a search for lower states in our DFT code (200 atoms): 82 s on one H100.", "RPBE single point with a search for lower states in our DFT code, 5 runs (200 to 203 atoms): 206 to 764 s each on 16 vCPUs (Intel Xeon).", "r²SCAN+rVV10 single point with a search for lower states in our DFT code, 5 runs (200 to 203 atoms): 296 to 789 s each on 16 vCPUs (AMD EPYC 9755, Intel Xeon, Intel Xeon Platinum 8375C).", "LC-ωPBE single point with a search for lower states in our DFT code, 3 runs (203 atoms): 2,720 to 3,866 s each on 32 vCPUs (AMD EPYC, Intel Xeon).", "LC-ωPBE single point with a search for lower states in our DFT code, 2 runs (200 to 201 atoms): 75 to 97 s each on one H100.", "r²SCAN displacements of hydrogen in our DFT code, 3 runs (203 atoms): 775 to 1,181 s each on 16 vCPUs (AMD EPYC 9755, Intel Xeon)."]}